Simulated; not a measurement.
{"formula": "KHSeO3", "space_group": "P-1", "property": "electronic permittivity and Born charges", "method": {"name": "HSE06 perturbation theory, with the ions held, on the structure from r²SCAN", "program": "dft", "known_error": "In our tests of HSE06 on 19 crystals without moments, the electronic permittivity was typically 2% from the measured one, and at worst 35% too low, but no tested crystal was molecular or hydrogen-bonded."}, "notes": ["The indices and the reflectance, at normal incidence, hold well below the gap and above the vibrations, and the polarisability is by Clausius and Mossotti's relation. A single permittivity is a mean over directions, and the single index and the reflectance follow from the mean electronic permittivity. The principal indices are listed lowest first, and the birefringence is their spread.", "Tensors have x along a and y in the plane of a and b, and a Born tensor is that of the atom at its site's listed position, with a row for each direction of the field. An element's sites are numbered in the structure's order.", "The structure's stability wasn't tested in HSE06.", "The remaining notes are on the crystal's structure and ground state.", "The gap in r²SCAN is typically 20 to 30% too narrow, by our tests."], "structure": {"cell": {"a": 5.001, "b": 5.723, "c": 6.697, "alpha": 109.57, "beta": 107.19, "gamma": 91.27}, "sites": [["K", "2i", 0.1401, 0.3606, 0.2755], ["H", "2i", 0.2391, 0.8992, 0.4524], ["Se", "2i", 0.4439, 0.1764, 0.8251], ["O", "2i", 0.2226, 0.8471, 0.1795], ["O", "2i", 0.2625, 0.8876, 0.602], ["O", "2i", 0.3449, 0.3955, 0.7177]], "relaxed_in": "r²SCAN", "starting_structure": "a calculated one from the Materials Project"}, "values": {"electronic_permittivity": 2.64, "refractive_index": 1.62, "principal_refractive_indices": [1.591, 1.619, 1.659], "birefringence": 0.068, "reflectance_below_the_gap": 0.056, "electronic_polarisability_Å3_per_formula_unit": 7.2, "electronic_permittivity_tensor": [[2.6, -0.05, 0.02], [-0.05, 2.69, 0.08], [0.02, 0.08, 2.62]], "born_charges_e": [{"site": "K", "mean": 1.26, "tensor": [[1.22, 0.01, 0.06], [0, 1.35, -0.07], [0.03, 0, 1.21]]}, {"site": "H", "mean": 0.62, "tensor": [[0.49, 0.03, -0.41], [-0.06, 0.12, 0.03], [-0.27, -0.31, 1.26]]}, {"site": "Se", "mean": 2.35, "tensor": [[2.4, -0.3, 0.35], [-0.21, 2.53, 0.42], [0.25, 0.63, 2.11]]}, {"site": "O1", "mean": -1.47, "tensor": [[-2.13, 0.04, 0.3], [0.25, -0.91, -0.05], [-0.02, 0.1, -1.37]]}, {"site": "O2", "mean": -1.36, "tensor": [[-0.95, -0.24, -0.09], [-0.1, -1.12, -0.76], [-0.02, -0.3, -2.02]]}, {"site": "O3", "mean": -1.4, "tensor": [[-1.03, 0.46, -0.21], [0.13, -1.98, 0.43], [0.03, -0.12, -1.21]]}]}, "ground_state": {"method": "r²SCAN", "program": "dft", "energy_above_hull_meV_per_atom": 0, "magnetic_order": "none"}, "run_times": {"this_property": ["HSE06 single point (12 atoms, 18 k-points): 8 s on 16 vCPUs (AMD EPYC).", "HSE06 DFPT permittivity and Born charges with their ground state (12 atoms, 18 k-points, further k-points of its own for the field's response): 37 s on 16 vCPUs (AMD EPYC).", "Together these used 12 vCPU-minutes."]}}